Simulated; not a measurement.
{"formula": "Ba2RuIrO6", "space_group": "R-3m", "property": "Bader charges", "method": {"name": "r²SCAN, with Bader's analysis of the density", "program": "our DFT code", "known_error": "In our tests on over 100 crystals, our DFT code's and VASP's mean charges of an element differed by 0.01 e in the median, and by about 0.3 e at most, in perchlorates, where our DFT code's match a calculation with all the electrons."}, "notes": ["Sites are numbered by element in the order of the structure's list, and are given only where an element's atoms differ by 0.05 e or more.", "A Bader charge is not an oxidation state: in a salt it's usually smaller, and in an alloy it also counts how the atoms share the space.", "Our own script averages the atoms' charges, and gives any maximum of the density on a bond between two like atoms of a non-metal or metalloid to those atoms.", "The values leave out spin–orbit coupling.", "The remaining notes are on the crystal's structure and ground state.", "The magnetic orders were compared without spin–orbit coupling, which is strong on Ru, and can change which is lowest.", "r²SCAN can choose the wrong magnetic order, or give one to a crystal that really has none."], "caution": "The crystal's structure or ground state is in some doubt; see the notes after the results.", "structure": {"cell": {"a": 5.745, "c": 28.888}, "sites": [["Ba", "6c", 0, 0, 0.1252], ["Ba", "6c", 0, 0, 0.2887], ["Ru", "6c", 0, 0, 0.4097], ["Ir", "3a", 0, 0, 0], ["Ir", "3b", 0, 0, 0.5], ["O", "18h", 0.1544, 0.8456, 0.4539], ["O", "18h", 0.1648, 0.8352, 0.0401]], "relaxed_in": "r²SCAN", "starting_structure": "a calculated one from the Alexandria database"}, "values": {"mean_charges_e": {"Ba": 1.62, "Ru": 1.84, "Ir": 1.62, "O": -1.12}, "charges_of_unlike_sites_e": {"Ir1": 1.77, "Ir2": 1.48}, "mean_basin_volumes_Å3": {"Ba": 21.9, "Ru": 10.1, "Ir": 12.1, "O": 11.9}}, "ground_state": {"method": "r²SCAN", "program": "our DFT code", "energy_above_hull_meV_per_atom": 7, "magnetic_order": "antiferromagnetic", "kind_of_order_is_decided_in_this_method": false}, "notes_on_the_results": {"notes": ["The remaining notes are on the crystal's structure and ground state.", "The magnetic order is undecided, since a last start reached a state below the one that is given, and no other orders were tried there.", "Relaxed from bonds that are long and short in turn from ion to ion, which the starting structure's symmetry forbids, the crystal reaches a state with opposed spins that lies 23 meV per Ru below the state that is given, with a gap of about 0.6 eV. That shifts atoms by up to 0.30 Å, and the gain includes any tilts or other moves that come with it. So it would distort, and the values are the undistorted crystal's.", "Without a U, the gap in r²SCAN of a compound with moments on an open d shell can be several times too narrow."]}, "run_times": {"this_property": ["Our DFT code, r²SCAN single point with Bader charges (20 atoms, 200 k-points, spin-polarised): 44 s on 16 vCPUs (AMD EPYC)."]}}